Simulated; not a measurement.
{"formula": "Sr3(BO3)2", "space_group": "Pnnm", "property": "electronic permittivity and Born charges", "method": {"name": "HSE06 perturbation theory, with the ions held, on the structure from r²SCAN", "program": "dft", "known_error": "In our tests of HSE06 on 19 crystals without moments, the electronic permittivity was typically 2% from the measured one, and at worst 35% too low."}, "notes": ["The indices and the reflectance, at normal incidence, hold well below the gap and above the vibrations, and the polarisability is by Clausius and Mossotti's relation. A single permittivity is a mean over directions, and the single index and the reflectance follow from the mean electronic permittivity. The principal indices are listed lowest first, and the birefringence is their spread.", "Tensors have x along a and y in the plane of a and b, and a Born tensor is that of the atom at its site's listed position, with a row for each direction of the field. An element's sites are numbered in the structure's order.", "The structure's stability wasn't tested in HSE06.", "The remaining notes are on the crystal's structure and ground state.", "The gap in r²SCAN is typically 20 to 30% too narrow, by our tests."], "structure": {"cell": {"a": 5.011, "b": 6.572, "c": 9.711}, "sites": [["Sr", "2a", 0, 0, 0], ["Sr", "4f", 0, 0.5, 0.188], ["B", "4g", 0.4686, 0.2622, 0], ["O", "4g", 0.265, 0.6856, 0], ["O", "8h", 0.167, 0.7261, 0.377]], "relaxed_in": "r²SCAN", "starting_structure": "a guess, made by putting other elements into another crystal's structure, and relaxing or resizing it with learned potentials"}, "values": {"electronic_permittivity": 2.72, "refractive_index": 1.65, "principal_refractive_indices": [1.635, 1.651, 1.66], "birefringence": 0.025, "reflectance_below_the_gap": 0.06, "electronic_polarisability_Å3_per_formula_unit": 13.9, "electronic_permittivity_tensor": [[2.76, 0, 0], [0, 2.67, 0], [0, 0, 2.72]], "born_charges_e": [{"site": "Sr1", "mean": 2.42, "tensor": [[2.65, 0.12, 0], [0.19, 2.77, 0], [0, 0, 1.84]]}, {"site": "Sr2", "mean": 2.43, "tensor": [[2.22, -0.01, 0], [0, 2.47, 0], [0, 0, 2.6]]}, {"site": "B", "mean": 1.99, "tensor": [[2.67, 0.61, 0], [0.59, 0.83, 0], [0, 0, 2.46]]}, {"site": "O1", "mean": -1.9, "tensor": [[-2.61, -0.26, 0], [-0.28, -1.63, 0], [0, 0, -1.44]]}, {"site": "O2", "mean": -1.87, "tensor": [[-1.8, 0.04, 0.34], [0.04, -1.53, -0.17], [0.3, -0.17, -2.28]]}]}, "ground_state": {"method": "r²SCAN", "program": "dft", "energy_above_hull_meV_per_atom": 59, "magnetic_order": "none"}, "notes_on_the_results": {"notes": ["The remaining notes are on the crystal's structure and ground state.", "The crystal lies 59 meV per atom above another structure of this formula, a measured one (COD 1100067) in space group R-3c."]}, "run_times": {"this_property": ["HSE06 single point (22 atoms, 12 k-points): 14 s on 16 vCPUs (Intel Xeon).", "HSE06 DFPT permittivity and Born charges with their ground state (22 atoms, 12 k-points, further k-points of its own for the field's response): 74 s on 16 vCPUs (Intel Xeon).", "Together these used 23 vCPU-minutes."]}}